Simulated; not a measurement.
{"material": "amorphous SiO₂/largely crystalline HfO₂ with an oxide layer of In", "family": "dipole layers between amorphous silica and largely crystalline hafnia", "design": {"dopant": "In", "codopant": null, "share": 50}, "added_cations_1e14_per_cm2": {"In": 7.26}, "method": "Learned potentials made this structure. NEP89 quenched the two films, and PET-MAD relaxed them, and then, with every mass set to 25 u, melted the middle of the stack at 5000 K, held it at 3200 K for 4.5 ps, cooled it to 1400 K in 9 ps and then to 100 K, and relaxed it. r²SCAN at 500 eV (PAW, Γ point, dipole correction) then relaxed it for up to 12 steps, towards 0.12 eV/Å. Atoms tagged 0 stayed where the potentials put them, and those tagged 2 moved as one body. The undoped stacks' and crystalline oxides' values were calculated beforehand in the DFT code, with the same PAW files. A threshold shift is the vacuum step of a blank, which is the same stack with a layer of HfO₂, less this stack's.", "check_against_measurements": "This method missed its check: for six elements, differences between mean shifts were 0.32 V off, where 0.25 was allowed and predicting no change gives 0.44. That supports a large change's direction, and not its size. The other quantities are unchecked. No measured shift was compared for In.", "limits": "There is no silicon channel, gate metal or fixed charge, and the layer was put at the interface by hand. The potentials have no explicit long-range electrostatics. PET-MAD's energies favour large dipoles more than r²SCAN's do, so it probably exaggerates differences between layers. The slab's free faces can set its gap. The melt's height is fixed by an assumed volume for each oxide, which the added thickness mostly repeats.", "note": "This is one small glass. Its step scatters from glass to glass by 0.6 to 1.2 V, depending on the layer, so only the mean of many is a prediction. A state's shares are as the DFT code divides it among the atoms, and another division would give other shares.", "zero_of_the_shifts": "The blank only adds HfO₂ to HfO₂, which should shift nothing, yet its vacuum step lies 0.26 ± 0.05 V from that of the stack with no layer, for an unknown cause. So the zero of these shifts is unsure by about that much, and those from the blank were mostly more negative than the measured ones. This layer's mean shift is negative from the blank and positive from the stack with no layer, so the calculation doesn't show which way it moves a threshold.", "threshold_shift_of_all_cells_V": {"mean": -0.026, "standard_error": 0.066, "cells": 124, "mean_from_the_stack_with_no_layer": 0.25}, "r2SCAN": {"vacuum_step_hafnia_less_silica_eV": -1.774, "slab_gap_eV": 2.98, "highest_filled_state_shares": {"O": 0.95, "Si": 0.02, "Hf": 0.01, "In": 0.03}, "lowest_empty_state_shares": {"O": 0.55, "Si": 0.03, "Hf": 0.04, "In": 0.38}, "threshold_shift_V": 0.346, "largest_force_left_eV_per_angstrom": 0.328, "dopants": {"In": {"effective_coordination_number": 4.64, "oxygen_bond_angstrom": 2.121, "share_of_its_oxygens_on_Si": 0.44, "share_of_its_oxygens_on_Hf": 0.56}}, "Si_O_Si_bridges": 41, "oxygens_on_one_Si": 14, "O_O_bonds": 0}, "structure_from_the_learned_potentials": {"cell_angstrom": [10.5, 10.5, 29.0], "elements": "O Si Si Si O O O Si O O O Si Si O Si O Si Si Si O Si O O Si O O O Si Si O O O O O Si O O Si O O Si O O O O Si O O Si O O O O Si O Si O O O Si Si O O Si O O O O O O O O O O O O O O O Hf O O O Hf O O O Hf O O Hf O Hf O O O O Hf O O O Hf O O Hf O O Hf Hf Hf O O O Hf O Hf O O O O O Hf Hf Hf Hf O O O Hf Hf O O Hf O O O Hf Hf Hf O Hf O O O O In O O O O In In In O In O O In O In O O O In", "tags": "00111100000110111001000110100110001110100111110011010100111110001101111012212111111212121221211121122221122121122121221212122111122212221121222111111111111111111111", "positions_angstrom": [[3.377, 3.662, 5.886], [4.443, 4.417, 6.87], [7.025, 6.415, 9.109], [4.755, 10.441, 14.525], [6.965, 7.882, 12.074], [8.336, 5.48, 12.14], [4.053, 10.207, 8.334], [3.452, 9.07, 7.331], [10.32, 10.194, 5.699], [0.429, 7.787, 6.982], [9.6, 4.135, 7.197], [6.272, 9.363, 11.904], [4.969, 0.272, 9.558], [0.727, 4.237, 5.242], [1.686, 10.498, 14.836], [5.592, 9.734, 13.331], [0.696, 7.531, 11.397], [1.226, 7.245, 8.331], [0.24, 4.218, 8.316], [3.154, 10.452, 14.12], [5.361, 7.169, 6.814], [0.87, 9.965, 8.154], [9.397, 2.346, 5.208], [8.286, 6.98, 11.582], [0.81, 1.301, 9.971], [4.699, 8.564, 6.427], [8.053, 2.346, 10.802], [9.644, 3.925, 5.61], [10.428, 0.563, 8.829], [1.989, 8.384, 12.028], [9.054, 0.125, 9.546], [4.219, 6.012, 6.747], [7.773, 5.666, 7.841], [6.551, 6.678, 5.822], [0.828, 2.792, 10.588], [4.172, 1.647, 9.891], [10.274, 3.717, 9.75], [0.819, 9.331, 6.654], [0.493, 9.41, 14.459], [2.749, 7.837, 8.169], [1.814, 3.294, 6.088], [8.226, 7.103, 9.937], [0.283, 2.894, 12.109], [4.963, 9.404, 15.807], [2.018, 10.08, 16.367], [2.761, 6.97, 12.442], [6.019, 4.172, 6.477], [0.948, 5.666, 8.427], [7.794, 0.855, 10.31], [6.515, 0.704, 9.273], [9.992, 1.498, 7.576], [1.372, 6.123, 12.024], [1.41, 1.772, 5.678], [3.821, 3.22, 9.834], [2.364, 9.515, 6.203], [7.235, 5.285, 6.332], [5.495, 5.206, 13.091], [2.29, 3.402, 10.351], [0.683, 7.73, 9.795], [8.952, 4.619, 15.697], [5.134, 5.356, 11.504], [4.112, 3.984, 8.394], [5.928, 7.349, 8.342], [10.37, 1.303, 5.994], [6.195, 5.668, 10.296], [3.871, 4.713, 16.791], [1.483, 3.366, 7.686], [7.488, 10.383, 11.601], [5.113, 9.642, 10.762], [4.634, 3.896, 11.04], [3.964, 6.512, 11.452], [8.346, 4.826, 5.215], [10.481, 1.347, 18.208], [3.397, 5.359, 21.974], [10.395, 0.108, 21.971], [8.581, 1.511, 19.992], [6.895, 7.887, 21.784], [9.867, 4.271, 14.402], [8.293, 1.816, 13.775], [3.392, 8.066, 19.751], [3.382, 1.419, 18.196], [1.623, 1.528, 20.154], [5.192, 6.75, 20.037], [10.396, 3.885, 23.36], [1.588, 9.29, 19.765], [8.644, 2.592, 23.731], [8.788, 4.014, 19.724], [1.646, 1.222, 22.254], [3.556, 9.384, 18.158], [5.145, 7.844, 23.739], [3.397, 3.884, 23.356], [8.468, 8.761, 15.193], [5.148, 1.221, 22.254], [7.439, 4.071, 15.426], [1.686, 6.811, 20.18], [8.671, 9.263, 19.805], [3.394, 2.633, 21.77], [8.653, 0.226, 18.282], [5.153, 1.536, 20.118], [1.65, 5.032, 23.79], [3.396, 0.106, 21.968], [8.646, 6.477, 22.271], [1.645, 2.591, 23.724], [3.435, 6.823, 18.168], [5.182, 5.598, 18.091], [8.646, 10.288, 23.788], [10.397, 5.361, 21.978], [6.92, 8.174, 19.7], [10.395, 9.141, 23.366], [1.665, 0.139, 18.3], [6.829, 9.523, 17.981], [5.146, 2.59, 23.726], [10.388, 2.637, 21.773], [8.599, 5.547, 18.34], [5.146, 5.031, 23.789], [10.418, 8.029, 19.656], [10.387, 7.888, 21.785], [8.643, 7.845, 23.746], [10.406, 6.562, 18.258], [6.895, 2.635, 21.771], [6.728, 1.609, 18.068], [8.645, 1.225, 22.256], [6.849, 2.954, 19.568], [5.148, 6.473, 22.267], [6.897, 3.884, 23.359], [10.269, 9.272, 17.827], [5.216, 9.341, 20.014], [8.515, 0.747, 16.336], [5.142, 0.201, 18.526], [3.396, 9.14, 23.363], [6.898, 5.36, 21.976], [1.647, 10.287, 23.785], [10.394, 2.769, 19.616], [5.145, 10.287, 23.786], [1.643, 7.845, 23.738], [8.648, 5.033, 23.792], [4.307, 5.285, 14.719], [3.311, 2.785, 19.656], [6.896, 9.139, 23.365], [1.619, 3.896, 19.051], [1.646, 6.474, 22.268], [6.897, 0.107, 21.971], [3.394, 7.885, 21.782], [8.595, 6.733, 20.114], [1.589, 6.992, 16.195], [8.651, 3.459, 12.44], [8.779, 6.222, 16.123], [9.696, 7.764, 11.969], [9.604, 4.107, 17.133], [0.884, 1.388, 14.656], [6.788, 8.117, 16.147], [3.362, 8.111, 16.313], [1.773, 5.571, 17.787], [5.219, 6.731, 16.09], [7.11, 2.076, 15.578], [6.976, 6.94, 18.047], [4.851, 4.036, 19.483], [10.226, 7.916, 16.034], [2.915, 4.09, 14.188], [1.134, 3.32, 13.95], [3.32, 6.916, 13.981], [6.868, 4.407, 18.136], [5.292, 1.371, 14.997], [9.271, 0.154, 14.456]]}, "structure_after_r2SCAN": {"cell_angstrom": [10.5, 10.5, 29.0], "elements": "O Si Si Si O O O Si O O O Si Si O Si O Si Si Si O Si O O Si O O O Si Si O O O O O Si O O Si O O Si O O O O Si O O Si O O O O Si O Si O O O Si Si O O Si O O O O O O O O O O O O O O O Hf O O O Hf O O O Hf O O Hf O Hf O O O O Hf O O O Hf O O Hf O O Hf Hf Hf O O O Hf O Hf O O O O O Hf Hf Hf Hf O O O Hf Hf O O Hf O O O Hf Hf Hf O Hf O O O O In O O O O In In In O In O O In O In O O O In", "tags": "00111100000110111001000110100110001110100111110011010100111110001101111012212111111212121221211121122221122121122121221212122111122212221121222111111111111111111111", "positions_angstrom": [[3.377, 3.662, 5.886], [4.443, 4.417, 6.87], [7.078, 6.479, 9.067], [4.656, 10.824, 14.222], [7.01, 8.012, 12.034], [8.522, 5.68, 11.973], [4.053, 10.207, 8.334], [3.452, 9.07, 7.331], [10.32, 10.194, 5.699], [0.429, 7.787, 6.982], [9.6, 4.135, 7.197], [6.312, 9.473, 11.867], [4.983, 0.29, 9.519], [0.727, 4.237, 5.242], [1.63, 10.941, 14.447], [5.647, 9.893, 13.293], [0.71, 7.682, 11.322], [1.226, 7.245, 8.331], [0.24, 4.218, 8.316], [3.103, 10.719, 13.708], [5.361, 7.169, 6.814], [0.87, 9.965, 8.154], [9.397, 2.346, 5.208], [8.353, 7.184, 11.489], [0.803, 1.297, 9.976], [4.699, 8.564, 6.427], [8.094, 2.42, 10.567], [9.644, 3.925, 5.61], [10.428, 0.563, 8.829], [2.074, 8.509, 11.786], [9.057, 0.089, 9.524], [4.219, 6.012, 6.747], [7.773, 5.666, 7.841], [6.551, 6.678, 5.822], [0.864, 2.788, 10.578], [4.209, 1.655, 9.89], [10.304, 3.728, 9.76], [0.819, 9.331, 6.654], [0.351, 10.095, 13.851], [2.749, 7.837, 8.169], [1.814, 3.294, 6.088], [8.22, 7.301, 9.853], [0.306, 2.919, 12.087], [4.784, 9.954, 15.629], [1.864, 10.17, 15.883], [2.81, 7.092, 12.244], [6.019, 4.172, 6.477], [0.948, 5.666, 8.427], [7.815, 0.912, 10.199], [6.53, 0.682, 9.204], [9.992, 1.498, 7.576], [1.372, 6.275, 11.956], [1.41, 1.772, 5.678], [3.852, 3.224, 9.825], [2.364, 9.515, 6.203], [7.235, 5.285, 6.332], [5.766, 5.318, 12.894], [2.328, 3.389, 10.359], [0.604, 7.773, 9.727], [9.05, 4.927, 15.472], [5.214, 5.382, 11.376], [4.112, 3.984, 8.394], [5.928, 7.349, 8.342], [10.37, 1.303, 5.994], [6.316, 5.648, 10.221], [4.338, 4.842, 16.272], [1.483, 3.366, 7.686], [7.542, 10.516, 11.592], [5.154, 9.693, 10.741], [4.7, 3.91, 10.994], [4.005, 6.503, 11.311], [8.346, 4.826, 5.215], [10.347, 1.841, 17.665], [3.253, 5.906, 21.456], [10.252, 0.655, 21.453], [8.433, 2.06, 19.429], [6.751, 8.433, 21.266], [10.008, 4.557, 14.248], [8.125, 2.182, 13.408], [3.293, 8.547, 19.224], [3.243, 1.906, 17.623], [1.488, 2.063, 19.608], [5.049, 7.288, 19.554], [10.252, 4.432, 22.841], [1.419, 9.829, 19.274], [8.501, 3.138, 23.213], [8.652, 4.564, 19.387], [1.502, 1.768, 21.735], [3.365, 9.902, 17.77], [5.001, 8.39, 23.221], [3.253, 4.43, 22.838], [8.368, 8.997, 14.675], [5.004, 1.768, 21.735], [7.553, 4.383, 15.205], [1.544, 7.304, 19.612], [8.513, 9.84, 19.345], [3.251, 3.179, 21.252], [8.549, 0.729, 17.749], [5.014, 2.02, 19.575], [1.506, 5.578, 23.272], [3.252, 0.652, 21.45], [8.502, 7.024, 21.753], [1.501, 3.138, 23.206], [3.325, 7.214, 17.622], [5.144, 6.052, 17.636], [8.502, 10.835, 23.269], [10.253, 5.908, 21.46], [6.779, 8.706, 19.208], [10.251, 9.688, 22.848], [1.544, 0.609, 17.74], [6.726, 10.007, 17.497], [5.002, 3.137, 23.207], [10.245, 3.183, 21.254], [8.467, 6.06, 17.984], [5.003, 5.577, 23.271], [10.226, 8.693, 19.197], [10.243, 8.435, 21.266], [8.499, 8.392, 23.228], [10.163, 7.256, 17.8], [6.751, 3.181, 21.253], [6.58, 2.114, 17.502], [8.502, 1.771, 21.738], [6.723, 3.422, 19.085], [5.004, 7.02, 21.749], [6.754, 4.43, 22.841], [10.105, 9.812, 17.328], [5.093, 9.852, 19.494], [8.337, 0.993, 15.781], [4.985, 0.666, 17.963], [3.252, 9.686, 22.844], [6.754, 5.906, 21.458], [1.503, 10.833, 23.266], [10.247, 3.335, 18.99], [5.001, 10.833, 23.267], [1.499, 8.392, 23.22], [8.504, 5.579, 23.273], [4.502, 5.583, 14.422], [3.206, 3.254, 19.118], [6.752, 9.686, 22.847], [1.556, 4.424, 18.576], [1.502, 7.021, 21.749], [6.753, 0.653, 21.453], [3.25, 8.431, 21.264], [8.437, 7.298, 19.658], [1.403, 7.296, 15.741], [8.693, 3.675, 12.125], [8.797, 6.52, 15.8], [9.731, 8.007, 11.908], [9.68, 4.526, 17.008], [1.294, 1.969, 14.755], [6.632, 8.675, 15.711], [3.216, 8.403, 15.703], [1.454, 6.23, 17.596], [5.15, 7.229, 15.672], [6.975, 2.469, 15.207], [6.876, 7.437, 17.583], [4.747, 4.538, 19.052], [10.101, 8.302, 15.634], [3.048, 4.612, 13.669], [1.292, 3.739, 13.748], [3.426, 7.285, 13.743], [6.817, 4.896, 17.73], [5.182, 1.795, 14.501], [8.918, 0.361, 13.819]]}, "run_times": ["melt and quench of 2 cells with the learned potential PET-MAD, 64 runs (164 atoms): 2,241 to 4,167 s each on 4 vCPUs (AMD EPYC, Intel Xeon).", "r²SCAN relaxation, 127 runs (164 atoms): 98 to 1,196 s each on 16 vCPUs (AMD EPYC, Intel Xeon).", "HSE06 single point, 4 runs (164 atoms): 420 to 508 s each on 16 vCPUs (AMD EPYC)."]}